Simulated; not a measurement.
{"formula": "Ge3SiO8", "space_group": "P3_221", "property": "point defect", "of": {"defect": "Sb on Ge's site", "site": ["Ge", "3a", 0.2703, 0, "2/3"]}, "method": {"name": "r²SCAN supercell at one k-point, searched from several starting structures in PBEsol, relaxed in VASP, given its energies by single points in our DFT code, corrected for its size, and set against HSE06's band edges, with VASP's changes of energy in a larger supercell of 144 atoms", "program": "VASP 6.6.1 for the supercells' structures, with our DFT code for their energies, our DFT code for the band edges and the permittivity, and pydefect 0.10.1 for the correction", "known_error": "Twenty donors' levels were 0.15 eV from measured ones on average, but the seven deeper than 0.1 eV were 0.4 off and the worst 1.4; formation energies were 0.5 eV off for Schottky and Frenkel pairs, nearly all in halides, and a like calculation of neutral oxygen vacancies was 0.8 eV off; those tests had no larger supercell. All those tests but the oxygen vacancies' had VASP's energies for the supercells, and not our DFT code's. The cells weren't relaxed again in our DFT code, which would usually change the energies only slightly. A capture's relaxation and emission peak are more sensitive to that."}, "notes": ["The remaining notes are on the crystal's structure and ground state.", "The gap in r²SCAN is typically 20 to 30% too narrow, by our tests."], "caution": "Some of these results are doubtful; see the notes after them.", "values": {"host_band_gap_eV": 5.85, "stable_charges": [1, 0, -1], "transition_levels": [{"charges": "+1/0", "above_valence_band_eV": 3.81, "below_conduction_band_eV": 2.04}, {"charges": "0/-1", "above_valence_band_eV": 3.92, "below_conduction_band_eV": 1.93}], "formation_energy_with_fermi_level_at_valence_band_top_eV": {"+1": -1.88, "0": 1.93, "-1": 5.84}, "formation_energy_with_fermi_level_in_mid_gap_eV": 1.04, "growth_for_these_energies": {"favours_the_defect": "most", "chemical_potentials_from_elements_at_0_K_eV": {"Sb": -2.3, "Ge": -3.25}, "in_equilibrium_with": ["the phases into which the crystal would decompose, in its place", "solid GeO₂ from the Materials Project", "solid SbO₂ from the Materials Project"]}, "unpaired_electrons": {"+1": 0, "0": 1, "-1": 0}, "capture_of_a_carrier": {"charge_before": 0, "captures": "hole", "zero_phonon_line_eV": 3.81, "relaxation_energy_eV": 1.46, "mean_phonon_energy_meV": 76, "huang_rhys_factor": 19.2, "classical_barrier_to_nonradiative_capture_eV": 0.95, "emission_peak_if_radiative_eV": 2.35, "emission_width_at_300_K_eV": 0.83}}, "structure": {"cell": {"a": 9.944, "c": 5.6}, "sites": [["Ge", "3a", 0.2703, 0, "2/3"], ["Ge", "6c", 0.2274, 0.73, 0.0142], ["Si", "3a", 0.7774, 0, "2/3"], ["O", "6c", 0.0523, 0.7101, 0.109], ["O", "6c", 0.0579, 0.1987, 0.0944], ["O", "6c", 0.1476, 0.4494, 0.4339], ["O", "6c", 0.1943, 0.5485, 0.9233]], "relaxed_in": "r²SCAN", "starting_structure": "an ordered model of a disordered alloy, made by putting other elements into a structure from the Materials Project or the Crystallography Open Database and relaxing it with the learned potential PET-OMat"}, "ground_state": {"method": "r²SCAN", "program": "our DFT code", "energy_above_hull_meV_per_atom": 51, "magnetic_order": "none"}, "notes_on_the_results": {"notes": ["Charges from +1 to −1 were calculated, in a supercell of 72 atoms whose images lie 9.9 Å apart. There, at one mean-value k-point, away from Γ, VASP relaxed 28 defect structures with PBEsol, and then, with r²SCAN, the best at each charge that the defect held. A relaxation stops, often at its first step in the second functional, once it is predicted to gain under 4 meV more in the first or 8 meV in the second, and that gain is counted. One that runs out of steps may have up to 50 meV left. The size correction (after Kumagai and Oba) uses a static permittivity of 5.5 to 5.7 by axis. Each of two sites of Ge had its own search through the charges. The numbers here are for the site Ge1, on which the defect costs least in r²SCAN, to within 0.05 eV, at a charge of −1.", "Aligned by the mean electrostatic potential, HSE06's valence-band top lies 0.86 eV below r²SCAN's, and its conduction-band bottom 0.37 eV above r²SCAN's, whose gap is 4.63 eV with the supercell's settings. Unless it is said below, a deep level stays put while those edges move, so its depth changes by that edge's shift.", "The formation energies and levels are from single points in our DFT code with r²SCAN, at the same k-point, on the structures that VASP relaxed: the perfect cell's and the defect's at charges of +1, 0 and −1. The elements' energies are our DFT code's too, as the chemical potentials are. The structures, the spins, the orbitals that decide which states count, the changes in the larger supercell and the relaxation that follows a capture are VASP's. So are r²SCAN's own gap and band edges above, and the energy by which the perfect crystal traps a carrier, which therefore compares only roughly with the energies here. Any other structure's energy is VASP's, plus the two codes' difference at the nearest of those charges.", "With r²SCAN, VASP also relaxed the states that are stable or nearly so in a larger supercell, of 144 atoms whose images lie 11.4 Å apart, and corrected them likewise. That changed their energies by +0.01 eV at +1, −0.07 eV at 0 and +0.14 eV at −1. The results include those changes, while the structures, the relaxation that follows a capture and any other state's energy are the first cell's. Counting from the valence-band top, the first cell alone gave (+1/−1) at 3.80 eV. A still larger cell might move (0/−1) by up to as much again, either way.", "At a charge of +1, it has 4 O at 1.88 Å, where Ge had 4 O at 1.74 Å. At a charge of 0, with one unpaired electron and 74% of the atoms' spin on one Sb and two O, it has 4 O at 1.96 to 2.03 Å, where Ge had 4 O at 1.74 Å. At a charge of −1, it has 3 O at 1.95 to 1.99 Å, where Ge had 4 O at 1.74 Å (of which 1 O is now 2.89 Å away), and lies 0.5 Å off the site, and one O atom has moved 1.6 Å away from the defect's site.", "These energies put the crystal 51 meV per atom above its competing phases of other formulas, so it is taken as level with them, which narrows the chemical potentials' range or fixes them.", "At a charge of 0 the defect can capture a hole from the valence-band top, which frees 3.81 eV. The atoms then move, by 3.8 amu^½ Å in mass-weighted distance, and give 1.46 eV to phonons, so the emission peaks at 2.35 eV. Of that relaxation, 0.35 eV is the correction for the cell's size, mostly for the ions' polarisation beyond it. The motion and its forces are only those within the cell. By the forces that set off that motion, the phonons' mean energy is 76 meV, and so the Huang–Rhys factor is 19. That makes the band 0.78 eV wide at half its height in the cold, and 0.83 eV at 300 K. The two states' parabolas cross 0.95 eV up, which is the classical barrier to capture without light. Any error in HSE06's gap passes into these energies. Stiff modes rule the phonons' mean energy, so the Huang–Rhys factor is a lower bound. The hole is taken from its band's edge, though by this method it first traps itself in this crystal, by 0.81 eV, which would lower the zero-phonon line by as much. In our tests in GaN, this method's emission peaks were 0.15 to 0.9 eV too low.", "The levels on the other site are only for information, and are from r²SCAN's energies in the first supercell, counted from HSE06's valence-band top. On Ge2 it costs 0.07 eV more in mid-gap, and has (+1/0) at 3.74 eV; (0/−1) at 4.27 eV.", "O₂ is taken as no richer than at 1000 K and 1 bar, and all else is at 0 K. With the Fermi level less than 1.88 eV above the valence-band top, or less than 0.01 eV below the conduction-band bottom, its energy is below zero, so it would form until it had pushed the Fermi level back. No growth is in equilibrium with so unstable a crystal. Its own atoms' chemical potentials are on average 0.05 eV higher than those that are used, and one element's may be many times that, which would shift the formation energies, but not the levels.", "The charge 0 is stable by only 0.05 eV, which is within this method's error, so it may not be stable at all. Only the nearest neighbours are listed, so longer bonds may be left out. An element's sites are numbered in the order in which the structure lists them. HSE06 often makes so wide a gap too narrow, by a few tenths of an eV or, in the widest, by over 2 eV, so levels may lie further from one edge or both than is given, and one just inside the true gap may be missed. The edges' error also passes into the formation energies of charged states, and of those with a shallow or localised carrier."]}, "run_times": {"this_property": ["Our DFT code, r²SCAN single point, 5 runs: from 32 s (72 atoms, 1 k-point) to 93 s (72 atoms, 1 k-point, spin-polarised) on 4 vCPUs (Intel Xeon), summing to 4.2 min.", "Our DFT code, HSE06 single point with band energies (36 atoms, 16 k-points, bands at 2 k-points): 92 s on 16 vCPUs (AMD EPYC).", "Our DFT code, r²SCAN single point with band energies (36 atoms, 36 k-points, bands at 4 k-points): 26 s on 4 vCPUs (AMD EPYC).", "Our DFT code, r²SCAN DFPT Γ-point phonons, permittivity and Born charges with their ground state (36 atoms, 36 k-points, further k-points of its own for the field's response): 3.3 min on 16 vCPUs (AMD EPYC).", "pydefect, finite-size charge corrections, 29 runs: 2 to 3 s each on 4 vCPUs (AMD EPYC), summing to 71 s.", "Its runs, timed or not, include those on the perfect crystal, and any on an element, but not those behind its hull of competing phases."]}}